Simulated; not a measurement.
{"formula": "Sr2Zn", "space_group": "I4/mmm", "property": "plasma frequency and Fermi velocity", "method": {"name": "r²SCAN", "program": "The DFT code and BoltzTraP2 26.3.1", "known_error": "In our tests on 28 metals, its plasma frequencies missed the measured ones by 13% in the median and were mostly too high, most of all in the magnets Fe and FeSn, at 1.7 and 2.6 times the measured."}, "notes": ["BoltzTraP2 interpolated the bands from 161 irreducible k-points. The sums over the Fermi surface are at 300 K, without spin–orbit coupling. The plasma frequency is Drude's, unscreened. All electrons are taken to have one mean free path λ, which isn't calculated. Correlations that make electrons heavier are left out.", "These are the figures of the magnetic order that is given, and can change much with that order."], "values": {"plasma_frequency_eV": 3.39, "rms_fermi_velocity_1e5_m_per_s": 5.94, "resistivity_times_mean_free_path_1e-16_ohm_m2": 27.6, "lowest_plasma_frequency_eV": 3.2, "highest_plasma_frequency_eV": 3.48, "resistivity_times_mean_free_path_along_best_axis_1e-16_ohm_m2": 24.3, "resistivity_times_mean_free_path_along_worst_axis_1e-16_ohm_m2": 37.6}, "structure": {"cell": {"a": 3.958, "c": 14.412}, "sites": [["Sr", "4e", 0, 0, 0.3706], ["Zn", "2a", 0, 0, 0]], "relaxed_in": "r²SCAN", "starting_structure": "a calculated one from the Open Quantum Materials Database"}, "ground_state": {"method": "r²SCAN", "program": "dft", "energy_above_hull_meV_per_atom": null, "magnetic_order": "antiferromagnetic"}, "notes_on_the_results": {"notes": ["The plasma frequency is 3.48 eV in the ab plane and 3.20 along c, with a root mean square of 3.39. On their own k-mesh, these sums have 0.47 states per eV and atom at the Fermi level.", "The resistivity times λ is 24.3 × 10⁻¹⁶ Ω m² in the ab plane and 37.6 along c, with a harmonic mean of 27.6.", "The remaining notes are on the crystal's structure and ground state.", "The spin density's absolute value adds up to 0.51 μB per formula unit, and the moments within atomic spheres, without their signs, to 0.04. Before it's relaxed, this state lies 3.9 meV per atom below the one without spin, and 3.9 on a finer k-mesh. DFT often gives a metal weak moments that the real one lacks, so this one's may not be real.", "The energy above the hull has no value, since the competing phases weren't searched for spins that no one atom holds, which could lower them too."]}, "run_times": {"this_property": ["r²SCAN single point with band energies, 3 runs (3 atoms, 1,944 k-points, spin-polarised): from 79 s (bands at 320 k-points) to 1.8 min (bands at 87 k-points) on 4 vCPUs (Intel Xeon), summing to 4.4 min.", "BoltzTraP2, band interpolation and Boltzmann transport, 2 runs (3 atoms): 13 s (6 bands, 87 irreducible k-points) and 19 s (8 bands, 161 irreducible k-points) on 4 vCPUs (Intel Xeon).", "Together these used 20 vCPU-minutes."]}}